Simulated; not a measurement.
{"formula": "La2CoIr", "space_group": "Amm2", "property": "magnetic moments under pressure", "method": {"name": "r²SCAN, from cells of slightly less and more volume with the shape and atoms relaxed, at 0 K", "program": "dft", "known_error": "In our tests of r²SCAN on three strongly magnetic metals, the net moment's fall with pressure was within 12% of the measured one in two of them, but three times too small in YFe₂, and in 29 crystals whose d ln m/d ln V was 1 or more, another meta-GGA found no magnetic order in half, and typically differed by a factor of two in the rest."}, "notes": ["The values leave out spin–orbit coupling.", "The remaining notes are on the crystal's structure and ground state.", "r²SCAN puts the magnetic metals Cr, Fe and Co too low in energy beside many of their compounds, so one that has been made can seem unstable, most of all where that element is among its competing phases.", "r²SCAN can give a metal moments that are too large, or that the real one lacks, and can choose the wrong order."], "values": {"log_moment_slope_with_log_volume": 1.09, "hydrostatic_bulk_modulus_GPa": 56.6}, "structure": {"cell": {"a": 4.091, "b": 4.083, "c": 11.625}, "sites": [["La", "2a", 0, 0, 0], ["La", "2b", 0.5, 0, 0.276], ["Co", "2a", 0, 0, 0.7026], ["Ir", "2b", 0.5, 0, 0.5649]], "relaxed_in": "r²SCAN", "starting_structure": "a calculated one from the Alexandria database"}, "ground_state": {"method": "r²SCAN", "program": "dft", "energy_above_hull_meV_per_atom": 163, "magnetic_order": "antiferromagnetic"}, "notes_on_the_results": {"notes": ["With 2% less and more volume (steps of 0.02 in ln V), and the shape and atoms relaxed, in the same magnetic order, the pressure changes by +1.19 and −1.07 GPa, which is a bulk modulus of 56.6 GPa. Each 1% of volume changes a by 0.24%, b by 0.19% and c by 0.57%.", "The integral of the spin density's size, which is 0.59 μB per atom, changes by −2.31% when squeezed and by +2.05% when stretched, so d ln m/d ln V is 1.09."]}, "run_times": {"this_property": ["r²SCAN relaxation in a fixed cell, 6 runs (8 atoms, 540 k-points, spin-polarised): from 35 s to 2.4 min (both of those: 3 steps) on 16 vCPUs, summing to 8.0 min."]}}